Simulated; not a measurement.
{"formula": "RbCaCdBr5", "space_group": "C2/c", "property": "relaxed structure and formation energy", "method": {"name": "r²SCAN+rVV10", "program": "dft"}, "notes": ["A learned potential took the relaxation's first steps, and DFT finished it. No distortion of lower symmetry was looked for, except any that an order of spins or orbitals brings, so the crystal may be unstable against one.", "The hull is built from a list of measured and predicted phases of these elements, in the same method. Most of those were relaxed by a learned potential and then loosely by DFT, which in a few left the potential's cell as it was.", "A label such as Br1 counts that element's sites, in the structure's order.", "The formation energy is relative to bcc Rb, fcc Ca, hcp Cd and solid Br₂.", "Our list of phases has no other structure of this formula, so none was compared.", "The gap of a halide in r²SCAN+rVV10 is typically 25 to 35% too narrow, by our tests."], "structure": {"cell": {"a": 9.415, "b": 12.684, "c": 10.274, "beta": 111.97}, "sites": [["Rb", "4e", 0, 0.3491, 0.25], ["Ca", "4a", 0, 0, 0], ["Cd", "4e", 0, 0.6833, 0.25], ["Br", "4e", 0, 0.0842, 0.25], ["Br", "8f", 0.1235, 0.2074, 0.6066], ["Br", "8f", 0.1846, 0.4342, 0.9539]], "relaxed_in": "r²SCAN+rVV10", "before_relaxation": {"source": "a calculated one from the Alexandria database", "space_group": "C2/c", "cell": {"a": 9.772, "b": 13.025, "c": 10.614, "beta": 113.45}, "sites": [["Rb", "4e", 0, 0.3403, 0.25], ["Ca", "4a", 0, 0, 0], ["Cd", "4e", 0, 0.6846, 0.25], ["Br", "4e", 0, 0.0767, 0.25], ["Br", "8f", 0.115, 0.207, 0.6062], ["Br", "8f", 0.1867, 0.4394, 0.94]]}}, "values": {"formation_energy_eV_per_atom": -1.726, "energy_above_hull_meV_per_atom": 54, "cohesive_energy_eV_per_atom": 3.2, "band_gap_eV": 3.9, "gap_is_direct": true, "least_direct_gap_eV": 3.9, "density_g_per_cm3": 3.72, "volume_Å3_per_atom": 35.55, "magnetic_order": "none", "dimensions_of_bonding": 3, "is_polar": false, "nearest_neighbours_Å": {"Cd–Br": 2.59, "Ca–Br": 2.78, "Rb–Br": 3.36}, "neighbours": {"Rb": "9 Br at 3.36 to 4.17 Å", "Ca": "6 Br (2 at 2.78, 2 at 2.92 and 2 at 2.95 Å) [CaBr₆ octahedron, angles 82 to 98°]", "Cd": "4 Br (2 at 2.59 and 2 at 2.63 Å) [CdBr₄ tetrahedron, angles 99 to 117°]", "Br1": "2 Ca at 2.78 Å (135° apart) and 1 Rb at 3.36 Å", "Br2": "1 Cd at 2.59 Å, 1 Ca at 2.92 Å and 2 Rb at 3.37 and 3.85 Å", "Br3": "1 Cd at 2.63 Å, 1 Ca at 2.95 Å and 2 Rb at 3.50 and 4.17 Å"}, "lowest_mixture_of_other_formulas": [{"formula": "RbCaBr3", "space_group": "Cmcm", "share_of_atoms": 0.625, "formation_energy_eV_per_atom": -2.219, "structure_is_by_analogy": true}, {"formula": "CdBr2", "space_group": "P6_3mc", "share_of_atoms": 0.375, "formation_energy_eV_per_atom": -1.048, "structure_is_from": "the Materials Project"}], "energy_above_that_mixture_meV_per_atom": 54}, "notes_on_the_results": {"notes": ["Through its 6 Br, Ca shares corners with 2 Ca (Ca–Br–Ca 135°) and 4 Cd. Through its 4 Br, Cd shares corners with 4 Ca. That count leaves out Rb.", "No moments survive from a start with parallel spins.", "The band gap is direct, at Γ."], "on_the_method": {"known_error": "On compounds with a large volume per atom in our tests, it missed measured formation enthalpies by 0.06 eV per atom and volumes by 1.7% on average. Its competing phases and elements may have used any of our builds. Put on one zero, their energies agreed within 0.13 meV per atom in nine of ten, but about one magnetic run in fifty ended in another state."}}, "run_times": {"relaxation_and_ground_state": ["The learned potential PET-MAD, first guess at the structure, which DFT may not use (16 atoms): 10 s on 4 vCPUs (AMD EPYC).", "r²SCAN+rVV10 single point (16 atoms, 18 k-points, spin-polarised): 10 s on 16 vCPUs (Intel Xeon).", "r²SCAN+rVV10 relaxation, 2 runs (16 atoms): 23 s (84 k-points, 2 steps) and 24 s (18 k-points, 6 steps) on 16 vCPUs (Intel Xeon).", "r²SCAN+rVV10 single point with band energies (16 atoms, 18 k-points, bands at 54 k-points): 12 s on 16 vCPUs (AMD EPYC).", "r²SCAN+rVV10 single point with band energies (16 atoms, 18 k-points, bands at 5 k-points): 18 s on 4 vCPUs (Intel Xeon).", "Together these used 20 vCPU-minutes."]}}